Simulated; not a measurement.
{"formula": "Mg4Ni", "space_group": "I4/m", "property": "electric field gradients and quadrupole couplings", "method": {"name": "r²SCAN", "program": "our DFT code", "known_error": "In our tests on 74 crystals, 83 quadrupole couplings of various elements lay typically 10% from the measured ones, and within 25% four times in five, though small ones can be far off."}, "notes": ["The gradients are for atoms at rest. Vzz is the tensor's principal value of largest size. A coupling is the size of eQVzz/h, for the isotope's tabulated quadrupole moment Q (Stone, IAEA, INDC(NDS)-0833, 2021).", "The gradient at Ni is less sure than the known error says. In our repeats of gradients over 0.3 × 10²¹ V/m² that passed our other checks, our DFT code's and VASP's sizes differed by over a quarter at 17 of 48 sites of Ni and 12 of 44 of Ir, against 4% of all others."], "caution": "Some of these results are doubtful; see the notes after them.", "values": {"sites": {"Mg": {"Vzz_1e21_V_per_m2": 0.95, "asymmetry": 0.11, "Vzz_axis": "at right angles to c", "isotope": "25Mg", "quadrupole_coupling_size_MHz": 4.57, "highest_NQR_line_MHz": 1.37}, "Ni": {"Vzz_1e21_V_per_m2": -1.59, "asymmetry": 0.0, "isotope": "61Ni", "quadrupole_coupling_size_MHz": 6.22, "highest_NQR_line_MHz": 3.11}}}, "structure": {"cell": {"a": 7.66, "c": 3.168}, "sites": [["Mg", "8h", 0.2334, 0.4237, 0], ["Ni", "2a", 0, 0, 0]], "relaxed_in": "r²SCAN", "starting_structure": "a calculated one from the Alexandria database"}, "ground_state": {"method": "r²SCAN", "program": "our DFT code", "energy_above_hull_meV_per_atom": 21, "magnetic_order": "none"}, "notes_on_the_results": {"notes": ["Among the atoms of Mg, Vzz lies along 2 different directions.", "At Ni, a coarser mesh of k-points may change the gradient by up to a quarter, or by 0.04 × 10²¹ V/m² where it is small."]}, "run_times": {"this_property": ["Our DFT code, r²SCAN single point with electric field gradients (5 atoms, 4,320 k-points): 10 s on 16 vCPUs (AMD EPYC).", "Our DFT code, r²SCAN single point with electric field gradients (5 atoms, 2,187 k-points): 19 s on 4 vCPUs (AMD EPYC).", "Together these used 3.9 vCPU-minutes."]}}